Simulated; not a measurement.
{"formula": "Nb2SiSe4", "space_group": "P2_1/c", "property": "electric field gradients and quadrupole couplings", "method": {"name": "r²SCAN+rVV10", "program": "dft", "known_error": "In our tests on 74 crystals, 83 quadrupole couplings of various elements lay typically 10% from the measured ones, and within 25% four times in five, though small ones can be far off."}, "notes": ["The gradients are for atoms at rest. Vzz is the tensor's principal value of largest size. A coupling is the size of eQVzz/h, for the isotope's tabulated quadrupole moment Q (Stone, IAEA, INDC(NDS)-0833, 2021). A site's number counts its element's sites in the structure's order."], "caution": "Some of these results are doubtful; see the notes after them.", "structure": {"cell": {"a": 5.992, "b": 7.701, "c": 13.725, "beta": 107.92}, "sites": [["Nb", "4e", 0.1473, 0.0366, 0.2497], ["Nb", "4e", 0.3527, 0.7115, 0.2501], ["Si", "4e", 0.2501, 0.126, 0.7504], ["Se", "4e", 0.0674, 0.2304, 0.8805], ["Se", "4e", 0.116, 0.7289, 0.8803], ["Se", "4e", 0.3839, 0.5225, 0.6193], ["Se", "4e", 0.4325, 0.0222, 0.6199]], "relaxed_in": "r²SCAN+rVV10", "starting_structure": "a guess, made by putting other elements into another crystal's structure, and relaxing or resizing it with learned potentials"}, "values": {"sites": {"Nb1": {"Vzz_1e21_V_per_m2": -9.11, "asymmetry": 0.29, "Vzz_axis": "towards a neighbouring Nb", "isotope": "93Nb", "quadrupole_coupling_size_MHz": 70.5, "highest_NQR_line_MHz": 11.7}, "Nb2": {"Vzz_1e21_V_per_m2": -9.13, "asymmetry": 0.28, "Vzz_axis": "towards a neighbouring Nb", "isotope": "93Nb", "quadrupole_coupling_size_MHz": 70.7, "highest_NQR_line_MHz": 11.7}, "Si": {"Vzz_1e21_V_per_m2": -8.09, "asymmetry": 0.51}, "Se1": {"Vzz_1e21_V_per_m2": -11.4, "asymmetry": 0.83}, "Se2": {"Vzz_1e21_V_per_m2": -11.4, "asymmetry": 0.81}, "Se3": {"Vzz_1e21_V_per_m2": -11.4, "asymmetry": 0.83}, "Se4": {"Vzz_1e21_V_per_m2": -11.4, "asymmetry": 0.85}}}, "ground_state": {"method": "r²SCAN+rVV10", "program": "dft", "energy_above_hull_meV_per_atom": 0, "magnetic_order": "none"}, "notes_on_the_results": {"notes": ["By Löwdin's projections, Nb1's d orbitals hold 4.27 electrons, and dxy + dx²−y² − (dxz + dyz)/2 − dz² is −0.24, with z along the axis of Vzz; Nb2's d orbitals hold 4.27 electrons, and dxy + dx²−y² − (dxz + dyz)/2 − dz² is −0.25, with z along the axis of Vzz. These counts move charge from anions to cations, so they compare only between sites with like neighbours, and to about 0.03 electron. A positive imbalance makes Vzz more positive, but uneven p orbitals, which aren't counted, often outweigh it.", "Where the asymmetry is near 1, Vzz's sign and axis say little.", "The remaining notes are on the crystal's structure and ground state.", "In r²SCAN+rVV10, a gap as narrow as this crystal's is often half the real one, or less."]}, "run_times": {"this_property": ["r²SCAN+rVV10 single point with electric field gradients (28 atoms, 72 k-points): 38 s on 16 vCPUs (Intel Xeon).", "r²SCAN+rVV10 single point (28 atoms, 72 k-points): 60 s on 16 vCPUs (Intel Xeon).", "Together these used 26 vCPU-minutes."]}}